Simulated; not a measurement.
{"formula": "Au6SiBi2", "space_group": "Fm-3m", "property": "orbital make-up of the electronic states", "method": {"name": "r²SCAN, with Löwdin's projections of the states", "program": "our DFT code", "known_error": "In our tests on 61 crystals, our DFT code and VASP agreed within 0.05 eV on a centre and 1 point on a share nine times in ten, but another choice of orbitals often changes a share by 10 to 60% of itself, and typically moves a centre by 0.1 eV, or by 0.3 for an early metal's d and 0.7 for a metal's p."}, "notes": ["Our DFT code projects the states on free atoms' orbitals, made orthogonal by Löwdin's method, and our own script averages over energy, so counts and shares are approximate.", "A shell's centre is the mean energy of the middle 80% of its filled states, over all its element's atoms, and its marks are the means around their 10% and 90% points. Its count includes its share of the bonds, so a formally empty shell has one too.", "Energies are from the Fermi level, and states are counted down to −12 eV, or −17 for Si 3p, Bi 6s and Bi 6p. A shell may have gaps between its marks, so its centre is a mean and needn't be a level. Weight in a distant band can pull a mark far out, and the centre too.", "Densities of states are of both spins, and are converged to about 5%, except beside narrow peaks and in dips. Those at the Fermi level are averaged over about 0.1 eV, so beside a steep edge they take in its tail.", "The rest of the states lies in shells that aren't named, such as most elements' outer s, or in no orbital, as between the atoms. Most metals' empty p shells aren't projected on, so their neighbours' counts and shares take in part of that weight.", "These states are calculated without spin–orbit coupling, which would split Au 5d and Bi 6p."], "structure": {"cell": {"a": 9.045}, "sites": [["Au", "24e", 0.272, 0, 0], ["Si", "4a", 0, 0, 0], ["Bi", "8c", 0.25, 0.25, 0.25]], "relaxed_in": "r²SCAN", "starting_structure": "a calculated one from the Alexandria database"}, "values": {"filled_shells": {"Au 5d": {"electrons_per_atom": 9.7, "centre_eV": -4.7, "lower_mark_eV": -6.2, "upper_mark_eV": -3.1}, "Si 3p": {"electrons_per_atom": 3.1, "centre_eV": -4.33, "lower_mark_eV": -7.3, "upper_mark_eV": -0.7}, "Bi 6s": {"electrons_per_atom": 2.0, "centre_eV": -11.14, "lower_mark_eV": -12.3, "upper_mark_eV": -4.3}, "Bi 6p": {"electrons_per_atom": 3.1, "centre_eV": -3.63, "lower_mark_eV": -6.7, "upper_mark_eV": -0.4}}, "states_at_the_fermi_level_per_eV_per_atom": 0.37, "mean_states_per_eV_per_atom_in_ranges_from_the_fermi_level": {"−1.5 to 0 eV": 0.37, "−0.3 to 0 eV": 0.4, "0 to 0.3 eV": 0.4, "0 to 1.5 eV": 0.38}, "shares_at_the_fermi_level_percent": {"Bi 6p": 43, "Au 5d": 18, "Si 3p": 12, "the rest": 27}, "states_at_the_fermi_level_per_eV_per_atom_of_its_element": {"Au 5d": 0.1, "Si 3p": 0.38, "Bi 6s": 0.007, "Bi 6p": 0.71}}, "ground_state": {"method": "r²SCAN", "program": "our DFT code", "energy_above_hull_meV_per_atom": 104, "magnetic_order": "none"}, "notes_on_the_results": {"notes": ["Within 1.5 eV of the Fermi level the density of states, per eV and atom and averaged over about 0.1 eV, is highest (0.62) at +1.45 eV. Within 1.5 eV of the Fermi level it is lowest (0.25) at +1.05 eV."]}, "run_times": {"this_property": ["Our DFT code, r²SCAN single point with density of states (9 atoms, 7×7×7 k-mesh, 13×13×13 k-mesh for the density of states): 38 s on 4 vCPUs (Intel Xeon)."]}}